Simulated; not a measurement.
{"formula": "Fe3Pt12Zn", "space_group": "P4/mmm", "property": "Bader charges", "method": {"name": "r²SCAN, with Bader's analysis of the density", "program": "our DFT code", "known_error": "In our tests on over 100 crystals, our DFT code's and VASP's mean charges of an element differed by 0.01 e in the median, and by about 0.3 e at most, in perchlorates, where our DFT code's match a calculation with all the electrons."}, "notes": ["Sites are numbered by element in the order of the structure's list, and are given only where an element's atoms differ by 0.05 e or more.", "A Bader charge is not an oxidation state: in a salt it's usually smaller, and in an alloy it also counts how the atoms share the space.", "Our own script averages the atoms' charges, and gives any maximum of the density on a bond between two like atoms of a non-metal or metalloid to those atoms.", "Electrons between the atoms, as in an electride, count as an atom's unless the density has a maximum there.", "The values leave out spin–orbit coupling.", "The remaining notes are on the crystal's structure and ground state.", "r²SCAN can give a metal moments that are too large, or that the real one lacks, and can choose the wrong order."], "values": {"mean_charges_e": {"Fe": 1.05, "Pt": -0.33, "Zn": 0.79}, "charges_of_unlike_sites_e": {"Pt1": -0.35, "Pt2": -0.29, "Pt3": -0.34, "Pt4": -0.35, "Pt5": -0.31}, "mean_basin_volumes_Å3": {"Fe": 9.5, "Pt": 16.4, "Zn": 9.8}}, "structure": {"cell": {"a": 3.882, "c": 15.567}, "sites": [["Fe", "1a", 0, 0, 0], ["Fe", "2g", 0, 0, 0.2517], ["Pt", "1c", 0.5, 0.5, 0], ["Pt", "1d", 0.5, 0.5, 0.5], ["Pt", "2h", 0.5, 0.5, 0.2491], ["Pt", "4i", 0, 0.5, 0.1246], ["Pt", "4i", 0, 0.5, 0.3736], ["Zn", "1b", 0, 0, 0.5]], "relaxed_in": "r²SCAN", "starting_structure": "a calculated one from the Alexandria database"}, "ground_state": {"method": "r²SCAN", "program": "our DFT code", "energy_above_hull_meV_per_atom": 0, "magnetic_order": "antiferromagnetic"}, "run_times": {"this_property": ["Our DFT code, r²SCAN single point with Bader charges (32 atoms, 486 k-points, spin-polarised): 7.5 min on 16 vCPUs (Intel Xeon)."]}}